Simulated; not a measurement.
{"formula": "ZnS2", "space_group": "Pa-3", "property": "an insulator's gap by self-consistent GW, with excitons in the screening", "method": {"name": "QSGW with the vertex, starting from the crystal as relaxed in r²SCAN", "program": "VASP 6.6.1; our DFT code", "as_run": ["QSGW with the vertex, by VASP on top of our DFT code's G₀W₀, on the structure that r²SCAN relaxed in our DFT code, without spin–orbit coupling or phonons. Starting from HSE06, the levels and orbitals are iterated in both G and the screening, first plainly and then with the attraction between electrons and holes in the screening."], "by_quantity": ["band gap, least direct gap: QSGW with the vertex"], "in_general": "Quasiparticle self-consistent GW, with a vertex that adds the attraction between electrons and holes to its screening, and so removes most of plain QSGW's excess. A like method missed measured gaps by 0.3 eV on average over 101 crystals (Großmann and colleagues, 2025). Spin–orbit coupling and phonons, which both narrow gaps, are left out. Our DFT code calculates the first step and VASP the further cycles. Our own scripts extrapolate the first step in plane waves and k-points, add the cycles' change, corrected for their coarse mesh, and interpolate onto denser bands.", "caveats": ["The vertex's step is from 8 k-points, with 48 filled bands and 26 empty ones. The numerical error is about ±0.26 eV, its largest part from the vertex's bands and cycles."]}, "notes": ["QSGW with the vertex, by VASP on top of our DFT code's G₀W₀, on the structure that r²SCAN relaxed in our DFT code, without spin–orbit coupling or phonons. Starting from HSE06, the levels and orbitals are iterated in both G and the screening, first plainly and then with the attraction between electrons and holes in the screening.", "The attraction between electrons and holes makes the electrons screen more strongly, and that is what narrows the gap."], "values": {"band_gap_by_QSGW_with_the_vertex_in_eV": 2.93, "least_direct_gap_by_QSGW_with_the_vertex_in_eV": 3.36}, "structure": {"cell": {"a": 5.949}, "sites": [["Zn", "4a", 0, 0, 0], ["S", "8c", 0.3994, 0.3994, 0.3994]], "relaxed_in": "r²SCAN", "starting_structure": "a calculated one from the Materials Project"}, "notes_on_the_results": {"notes": ["Band gap by QSGW with the vertex: 2.93 eV, indirect, from Γ to a point near k = (0.23, 0.23, 0.23). The least direct gap is 3.36 eV, at Γ. Here k is in the reciprocal axes of the conventional cell.", "Between the two edge states HSE06 gives a gap of 2.53 eV, one step of GW from it gives 2.96, QSGW gives 3.17 and QSGW with the vertex gives 2.93."], "on_the_method": {"uncertainty_of_the_calculation": {"band gap": "0.26 eV"}}}, "run_times": {"this_calculation": ["Our DFT code, G₀W₀@HSE06 quasiparticle energies with their ground state, 2 runs (12 atoms, 526 bands, 100 eV screening cutoff): 50 s (16 k-points) and 72 s (32 k-points) on 4 vCPUs (Intel Xeon).", "Our DFT code, G₀W₀@r²SCAN quasiparticle energies with their ground state, 4 runs (12 atoms, 4 k-points): from 7 s (578 bands, 105 eV screening cutoff) to 49 s (2,068 bands, 260 eV screening cutoff) on 4 vCPUs, summing to 82 s.", "Our DFT code, r²SCAN single point with band energies (12 atoms, 54 k-points, bands at 3 k-points): 3 s on 4 vCPUs (AMD EPYC)."]}}